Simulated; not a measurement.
{"formula": "SrMg5Al2", "space_group": "Immm", "property": "orbital make-up of the electronic states", "method": {"name": "r²SCAN, with Löwdin's projections of the states", "program": "our DFT code", "known_error": "In our tests on 61 crystals, our DFT code and VASP agreed within 0.05 eV on a centre and 1 point on a share nine times in ten, but another choice of orbitals often changes a share by 10 to 60% of itself, and typically moves a centre by 0.1 eV, or by 0.3 for an early metal's d and 0.7 for a metal's p."}, "notes": ["Our DFT code projects the states on free atoms' orbitals, made orthogonal by Löwdin's method, and our own script averages over energy, so counts and shares are approximate.", "A shell's centre is the mean energy of the middle 80% of its filled states, over all its element's atoms, and its marks are the means around their 10% and 90% points. Its count includes its share of the bonds, so a formally empty shell has one too.", "Energies are from the Fermi level, and states are counted down to −17 eV. A shell may have gaps between its marks, so its centre is a mean and needn't be a level. Weight in a distant band can pull a mark far out, and the centre too.", "Densities of states are of both spins, and are converged to about 5%, except beside narrow peaks and in dips. Those at the Fermi level are averaged over about 0.1 eV, so beside a steep edge they take in its tail.", "The rest of the states lies in shells that aren't named, such as most elements' outer s, or in no orbital, as between the atoms. Most metals' empty p shells aren't projected on, so their neighbours' counts and shares take in part of that weight.", "The empty d shell of Sr is projected on for the shares, and not for the counts.", "The d shell of Sr is wide enough to take in part of the neighbours' states, so its weight at the Fermi level can be too high."], "values": {"filled_shells": {"Al 3p": {"electrons_per_atom": 3.7, "centre_eV": -1.88, "lower_mark_eV": -4.0, "upper_mark_eV": -0.4}}, "states_at_the_fermi_level_per_eV_per_atom": 0.37, "mean_states_per_eV_per_atom_in_ranges_from_the_fermi_level": {"−1.5 to 0 eV": 0.49, "−0.3 to 0 eV": 0.39, "0 to 0.3 eV": 0.33, "0 to 1.5 eV": 0.35}, "shares_at_the_fermi_level_percent": {"Al 3p": 42, "Sr 4d": 19, "the rest": 39}, "states_at_the_fermi_level_per_eV_per_atom_of_its_element": {"Sr 4d": 0.56, "Al 3p": 0.61}}, "structure": {"cell": {"a": 4.486, "b": 8.355, "c": 10.748}, "sites": [["Sr", "2a", 0, 0, 0], ["Mg", "2d", 0.5, 0, 0.5], ["Mg", "8l", 0, 0.1812, 0.3447], ["Al", "4j", 0.5, 0, 0.2408]], "relaxed_in": "r²SCAN", "starting_structure": "a calculated one from the Alexandria database"}, "ground_state": {"method": "r²SCAN", "program": "our DFT code", "energy_above_hull_meV_per_atom": 34, "magnetic_order": "none"}, "notes_on_the_results": {"notes": ["Within 1.5 eV of the Fermi level the density of states, per eV and atom and averaged over about 0.1 eV, is highest (0.58) at −1.05 eV. Within 1.5 eV of the Fermi level it is lowest (0.29) at +0.55 eV."]}, "run_times": {"this_property": ["Our DFT code, r²SCAN single point with density of states, 2 runs (8 atoms, 9×9×9 k-mesh, 17×17×17 k-mesh for the density of states): 31 to 33 s each on 16 vCPUs (AMD EPYC).", "Of these, the runs added for the analysis of the shells (methods run: r²SCAN) used 8.3 vCPU-minutes.", "Of these, the runs added for the analysis of the Fermi level (methods run: r²SCAN) used 8.8 vCPU-minutes.", "A calculation may also rest on runs that weren't added for it."]}}